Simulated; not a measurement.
{"formula": "Nb2RuPt6", "space_group": "C2/m", "property": "Bader charges", "method": {"name": "r²SCAN, with Bader's analysis of the density", "program": "our DFT code", "known_error": "In our tests on over 100 crystals, our DFT code's and VASP's mean charges of an element differed by 0.01 e in the median, and by about 0.3 e at most, in perchlorates, where our DFT code's match a calculation with all the electrons."}, "notes": ["Sites are numbered by element in the order of the structure's list, and are given only where an element's atoms differ by 0.05 e or more.", "A Bader charge is not an oxidation state: in a salt it's usually smaller, and in an alloy it also counts how the atoms share the space.", "Our own script averages the atoms' charges, and gives any maximum of the density on a bond between two like atoms of a non-metal or metalloid to those atoms.", "Electrons between the atoms, as in an electride, count as an atom's unless the density has a maximum there.", "The values leave out spin–orbit coupling."], "values": {"mean_charges_e": {"Nb": 1.61, "Ru": -0.06, "Pt": -0.53}, "charges_of_unlike_sites_e": {"Pt1": -0.64, "Pt2": -0.5, "Pt3": -0.45}, "mean_basin_volumes_Å3": {"Nb": 11.7, "Ru": 14.2, "Pt": 16.9}}, "structure": {"cell": {"a": 12.036, "b": 3.893, "c": 6.278, "beta": 108.85}, "sites": [["Nb", "4i", 0.4422, 0, 0.6826], ["Ru", "2a", 0, 0, 0], ["Pt", "4i", 0.103, 0, 0.6669], ["Pt", "4i", 0.2182, 0, 0.3374], ["Pt", "4i", 0.3358, 0, 0.9934]], "relaxed_in": "r²SCAN", "starting_structure": "a calculated one from the Alexandria database"}, "ground_state": {"method": "r²SCAN", "program": "our DFT code", "energy_above_hull_meV_per_atom": 71, "magnetic_order": "none"}, "run_times": {"this_property": ["Our DFT code, r²SCAN single point with Bader charges (9 atoms, 640 k-points): 23 s on 16 vCPUs (Intel Xeon)."]}}